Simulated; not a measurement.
{"formula": "VO2", "space_group": "Pca2_1", "property": "surface energy and band edges", "of": {"face": "(0 1 0)", "termination": "O, with V at 0.99 Å, O at 2.02 Å and O at 2.21 Å beneath it as cut"}, "method": {"name": "r²SCAN+U (U = 1 eV on V) on a slab, with HSE06 for the band edges that are marked so", "program": "dft", "known_error": "Magnets with a gap are untested, and on ten faces of other crystals ionisation energies were on average 0.8 eV too low in r²SCAN and 0.4 eV off in HSE06, and up to 1.7 and 1.1 too low. No slab in those tests had a U."}, "notes": ["The slab was started in the crystal's magnetic order, and no other was tried at the face.", "The band edges are the crystal's own, and leave out the face's states in the gap.", "The moments are sizes, for each element's outermost atoms, however deep those lie. Each is within a sphere whose radius is about 0.4 of its atom's shortest bond, so a change in that bond at the face changes the value by that alone.", "The cut breaks 15.2 V–O (1.88 Å) bonds per nm², for the two new faces together.", "In the slab's middle, the orbitals that have a U started from the crystal's own filling. Near its faces they went on from a thinner slab's, which had started from that too. The free atoms were slightly shaken. The outer ions' other fillings weren't searched, and one may lie lower.", "The slab is bare and stoichiometric. A learned potential (PET-OMat) chose its cut and starting positions, from which r²SCAN+U relaxed it, with its middle held. A reconstruction may have been missed.", "The remaining notes are on the crystal's structure and ground state.", "r²SCAN+U can choose the wrong magnetic order, or give one to a crystal that really has none.", "A U can give moments to a compound with one d electron that really has none, as it does the metal SrVO₃, and VO₂, whose ions really pair.", "With a U, an order of the d orbitals can distort a crystal far more than it really does."], "caution": "Some of these results are doubtful; see the notes after them.", "structure": {"cell": {"a": 5.36, "b": 4.473, "c": 4.896}, "sites": [["V", "4a", 0.0823, 0.249, 0], ["O", "4a", 0.1143, 0.479, 0.3475], ["O", "4a", 0.1305, 0.0269, 0.6713]], "relaxed_in": "r²SCAN+U (U = 1 eV on V)", "starting_structure": "a calculated one from the Open Quantum Materials Database", "slab": {"atoms": 60, "thickness_A": 22.4, "surface_cell": {"a": 4.9, "b": 5.36, "gamma": 90.0}}}, "values": {"surface_energy_J_per_m2": 1.44, "ionisation_energy_eV": 6.68, "electron_affinity_eV": 6.09, "ionisation_energy_hse06_eV": 7.97, "electron_affinity_hse06_eV": 5.91, "gap_at_face_eV": 0.32, "filled_surface_states_above_valence_top_eV": 0.27, "tensile_surface_stress_averaged_over_directions_N_per_m": -3.4, "outer_atoms_move_out_from_slab_middle_A": {"O": 0.01}, "moment_within_spheres_of_topmost_atoms_μB": {"V": 0.76}, "their_moment_within_spheres_in_the_crystal_μB": {"V": 0.84}}, "ground_state": {"method": "r²SCAN+U", "program": "dft", "energy_above_hull_meV_per_atom": 0, "magnetic_order": "ferromagnetic"}, "notes_on_the_results": {"notes": ["In HSE06 the crystal and the slab may have their open shells in different states, so its band edges are less sure.", "Another cut of this face gives 1.33 J/m².", "The remaining notes are on the crystal's structure and ground state.", "The crystal's relaxation began in space group Pbcn with 12 atoms in the primitive cell, and didn't keep that symmetry."]}, "run_times": {"this_property": ["The learned potential PET-OMat, first guess at the structure, which DFT may not use (12 atoms): 8 s on 4 vCPUs (AMD EPYC).", "The learned potential PET-OMat, screening and relaxations of candidate slabs, 4 runs (at most 96 atoms): from 49 s (1 face) to 5.3 min (13 faces) on 16 vCPUs, summing to 9.2 min.", "r²SCAN+U relaxation in a fixed cell, 12 runs (spin-polarised): from 43 s (12 atoms, 300 k-points, 7 steps) to 5.0 min (60 atoms, 25 k-points, cell with vacuum, 6 steps) on 16 vCPUs, summing to 29 min.", "r²SCAN+U single point, 4 runs (12 atoms, spin-polarised): from 21 s (294 k-points) to 36 s (288 k-points) on 4 vCPUs (AMD EPYC), summing to 1.9 min.", "r²SCAN+U single point, 16 runs (spin-polarised): from 11 s (24 atoms, 16 k-points, cell with vacuum) to 11 min (60 atoms, 143 k-points, cell with vacuum) on 16 vCPUs, summing to 29 min.", "r²SCAN+U single point with band energies, 4 runs (spin-polarised, cell with vacuum): from 89 s (36 atoms, 42 k-points, bands at 46 k-points) to 4.0 min (60 atoms, 36 k-points, bands at 38 k-points) on 16 vCPUs (AMD EPYC), summing to 11 min.", "r²SCAN+U single point with band energies, 2 runs (12 atoms, bands at 1 k-point, spin-polarised): 13 s (64 k-points) and 23 s (216 k-points) on 4 vCPUs (AMD EPYC).", "HSE06 single point with band energies (12 atoms, 64 k-points, bands at 4 k-points, spin-polarised): 36 s on 16 vCPUs (AMD EPYC).", "HSE06 single point, 4 runs (spin-polarised, cell with vacuum): from 19 min (24 atoms, 16 k-points) to 59 min (36 atoms, 12 k-points) on 16 vCPUs, summing to 2.7 h.", "Together these used 64 vCPU-hours.", "These runs were for 6 cuts of its faces together."]}}